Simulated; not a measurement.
{"formula": "Y2Ni4CuP3", "space_group": "P-4m2", "property": "electric field gradients and quadrupole couplings", "method": {"name": "r²SCAN", "program": "our DFT code", "known_error": "In our tests on 74 crystals, 83 quadrupole couplings of various elements lay typically 10% from the measured ones, and within 25% four times in five, though small ones can be far off."}, "notes": ["The gradients are for atoms at rest. Vzz is the tensor's principal value of largest size. A coupling is the size of eQVzz/h, for the isotope's tabulated quadrupole moment Q (Stone, IAEA, INDC(NDS)-0833, 2021). A site's number counts its element's sites in the structure's order."], "caution": "Some of these results are doubtful; see the notes after them.", "values": {"sites": {"Y": {"Vzz_1e21_V_per_m2": -1.79, "asymmetry": 0.29}, "Ni1": {"Vzz_1e21_V_per_m2": 1.67, "asymmetry": 0.0, "isotope": "61Ni", "quadrupole_coupling_size_MHz": 6.56, "highest_NQR_line_MHz": 3.28}, "Ni2": {"Vzz_1e21_V_per_m2": 0.48, "asymmetry": 0.0, "isotope": "61Ni", "quadrupole_coupling_size_MHz": 1.88, "highest_NQR_line_MHz": 0.939}, "Ni3": {"Vzz_1e21_V_per_m2": -0.59, "asymmetry": 0.5, "isotope": "61Ni", "quadrupole_coupling_size_MHz": 2.32, "highest_NQR_line_MHz": 1.21}, "Cu": {"Vzz_1e21_V_per_m2": 1.51, "asymmetry": 0.0, "Vzz_axis": "along c", "isotope": "63Cu", "quadrupole_coupling_size_MHz": 8.01, "highest_NQR_line_MHz": 4.01}, "P1": {"Vzz_1e21_V_per_m2": -1.47, "asymmetry": 0.0}, "P2": {"Vzz_1e21_V_per_m2": -0.67, "asymmetry": 0.15}}}, "structure": {"cell": {"a": 3.907, "c": 9.235}, "sites": [["Y", "2g", 0, 0.5, 0.2478], ["Ni", "1a", 0, 0, 0], ["Ni", "1b", 0.5, 0.5, 0], ["Ni", "2g", 0, 0.5, 0.6284], ["Cu", "1c", 0.5, 0.5, 0.5], ["P", "1d", 0, 0, 0.5], ["P", "2g", 0, 0.5, 0.8675]], "relaxed_in": "r²SCAN", "starting_structure": "a calculated one from the Alexandria database"}, "ground_state": {"method": "r²SCAN", "program": "our DFT code", "energy_above_hull_meV_per_atom": 45, "magnetic_order": "none"}, "notes_on_the_results": {"notes": ["By Löwdin's projections, Cu's d orbitals hold 9.74 electrons, and dxy + dx²−y² − (dxz + dyz)/2 − dz² is +0.01, with z along the axis of Vzz. These counts move charge from anions to cations, so they compare only between sites with like neighbours, and to about 0.03 electron. A positive imbalance makes Vzz more positive, but uneven p orbitals, which aren't counted, often outweigh it.", "The gradient at Ni1, Ni2 and Ni3 is less sure than the known error says. In our repeats of gradients over 0.3 × 10²¹ V/m² that passed our other checks, our DFT code's and VASP's sizes differed by over a quarter at 17 of 48 sites of Ni and 12 of 44 of Ir, against 4% of all others.", "At Y, Ni1, Ni2, Ni3, P1 and P2, a coarser mesh of k-points may change the gradient by up to a quarter, or by 0.04 × 10²¹ V/m² where it is small."]}, "run_times": {"this_property": ["Our DFT code, r²SCAN single point with electric field gradients (10 atoms, 2,700 k-points): 33 s on 16 vCPUs (AMD EPYC).", "Our DFT code, r²SCAN single point with electric field gradients (10 atoms, 1,280 k-points): 69 s on 4 vCPUs (AMD EPYC).", "Our DFT code, r²SCAN single point (10 atoms, 648 k-points): 49 s on 4 vCPUs (AMD EPYC).", "Together these used 17 vCPU-minutes."]}}